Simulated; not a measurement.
{"series": "Exchange of X in Sn(NMe2)3X with NH3, in the gas", "what_changes": "the ligand X", "about": "These values are gathered from the members' own records, and the series may have further members that aren't given here. A pair of members is compared in the methods that have both. The methods disagree on it if two put it in opposite orders, each by more than any stated margin, and it's otherwise too close to tell if one is within that margin. Signs are counted likewise. A percentage is null where the mean size is within the margin. Agreement between methods doesn't show that they're right.", "quantities": [{"quantity": "the reaction's enthalpy at 298 K, in kJ/mol", "methods_and_checks": ["Single points, in Gaussian bases, on PBE0-D3(BJ) structures, with shared vibrational and spin–orbit terms. CCSD(T) is in a triple-zeta basis, with MP2's correction to quadruple zeta. A member may never have been made. The check that follows covers only the members that are marked as within it. On 30 measured exchange enthalpies (nearly all the mean, per ligand, of replacing all of a centre's halides, methyls or hydrides with HF or water), ωB97M-V is off by a mean of 5 kJ/mol (11%), and passes the marks that were set beforehand."], "members": [{"member": "SnMe(NMe2)3 (X = Me)", "ωB97M-V": -18.6, "PBE0-D3(BJ)": -16.1, "r²SCAN-D4": -22.3, "ωB97M(2)": -21.0, "CCSD(T)": -20.4}, {"member": "Sn(iPr)(NMe2)3 (X = iPr, isopropyl)", "ωB97M-V": -20.5, "PBE0-D3(BJ)": -18.5, "r²SCAN-D4": -24.5, "ωB97M(2)": -22.5, "CCSD(T)": -20.3}, {"member": "Sn(tBu)(NMe2)3 (X = tBu, tert-butyl)", "ωB97M-V": -25.3, "PBE0-D3(BJ)": -23.1, "r²SCAN-D4": -29.6, "ωB97M(2)": -27.1, "CCSD(T)": -24.5}, {"member": "Sn(NMe2)4 (X = NMe2, dimethylamido)", "ωB97M-V": 0.6, "PBE0-D3(BJ)": -0.3, "r²SCAN-D4": -0.8, "ωB97M(2)": 1.3, "CCSD(T)": 2.8}], "agreement": {"margin": 4.0, "all methods": {"on_each_member's_sign": {"agree": 3, "disagree": 0, "too_close_to_tell": 1}, "on_each_pair's_order": {"agree": 5, "disagree": 0, "too_close_to_tell": 1}}, "PBE0-D3(BJ) against ωB97M-V": {"on_each_member's_sign": {"agree": 3, "disagree": 0, "too_close_to_tell": 1}, "on_each_pair's_order": {"agree": 5, "disagree": 0, "too_close_to_tell": 1}, "mean_difference": 1.45, "mean_absolute_difference_as_percent_of_the_mean_size": 11.7, "mean_absolute_difference_in_changes_between_members_as_percent_of_their_mean_size": 13.1}, "r²SCAN-D4 against ωB97M-V": {"on_each_member's_sign": {"agree": 3, "disagree": 0, "too_close_to_tell": 1}, "on_each_pair's_order": {"agree": 5, "disagree": 0, "too_close_to_tell": 1}, "mean_difference": -3.35, "mean_absolute_difference_as_percent_of_the_mean_size": 20.6, "mean_absolute_difference_in_changes_between_members_as_percent_of_their_mean_size": 11.3}, "ωB97M(2) against ωB97M-V": {"on_each_member's_sign": {"agree": 3, "disagree": 0, "too_close_to_tell": 1}, "on_each_pair's_order": {"agree": 5, "disagree": 0, "too_close_to_tell": 1}, "mean_difference": -1.37, "mean_absolute_difference_as_percent_of_the_mean_size": 10.6, "mean_absolute_difference_in_changes_between_members_as_percent_of_their_mean_size": 11.9}, "CCSD(T) against ωB97M-V": {"on_each_member's_sign": {"agree": 3, "disagree": 0, "too_close_to_tell": 1}, "on_each_pair's_order": {"agree": 5, "disagree": 0, "too_close_to_tell": 1}, "mean_difference": 0.35, "mean_absolute_difference_as_percent_of_the_mean_size": 7.7, "mean_absolute_difference_in_changes_between_members_as_percent_of_their_mean_size": 15.8}}}, {"quantity": "the saddle point's enthalpy over the separate reactants at 298 K, in kJ/mol", "methods_and_checks": ["Single points, in Gaussian bases, on PBE0-D3(BJ) structures, with shared vibrational and spin–orbit terms. CCSD(T) is in a triple-zeta basis, with MP2's correction to quadruple zeta. A member may never have been made. The check that follows covers only the members that are marked as within it. A check on 9 measured activation energies (of β-hydride elimination from alkyls of B, Al and Ga, and of the decay of SiH4, Si2H6 and GeH4) missed its marks, as only 5 gave a saddle in PBE0. With ωB97M-V added for such saddles, 9 of the same cases give one, and ωB97M-V is off by a mean of 10 kJ/mol (6.3%), and most on Si2H6, whose saddle lies under its products. Its changes between like molecules are 83% off, and too few are clear for a verdict. Any complex of the two reactants isn't calculated here. Where a Lewis acid meets a base such as NH3 or H2O, the barrier from their complex can be higher by 100 kJ/mol or more."], "members": [{"member": "SnMe(NMe2)3 (X = Me)", "ωB97M-V": 163.8, "PBE0-D3(BJ)": 151.9, "r²SCAN-D4": 141.0, "ωB97M(2)": 167.6, "CCSD(T)": 168.1}, {"member": "Sn(iPr)(NMe2)3 (X = iPr, isopropyl)", "ωB97M-V": 168.7, "PBE0-D3(BJ)": 155.7, "r²SCAN-D4": 144.8, "ωB97M(2)": 171.4, "CCSD(T)": 172.3}, {"member": "Sn(tBu)(NMe2)3 (X = tBu, tert-butyl)", "ωB97M-V": 191.2, "PBE0-D3(BJ)": 177.8, "r²SCAN-D4": 165.2, "ωB97M(2)": 194.1, "CCSD(T)": 194.7}, {"member": "Sn(NMe2)4 (X = NMe2, dimethylamido)", "ωB97M-V": 36.4, "PBE0-D3(BJ)": 25.1, "r²SCAN-D4": 17.5, "ωB97M(2)": 38.1, "CCSD(T)": 39.0}], "agreement": {"margin": 4.0, "all methods": {"on_each_member's_sign": {"agree": 4, "disagree": 0}, "on_each_pair's_order": {"agree": 5, "disagree": 0, "too_close_to_tell": 1}}, "PBE0-D3(BJ) against ωB97M-V": {"on_each_member's_sign": {"agree": 4, "disagree": 0}, "on_each_pair's_order": {"agree": 5, "disagree": 0, "too_close_to_tell": 1}, "mean_difference": -12.4, "mean_absolute_difference_as_percent_of_the_mean_size": 8.9, "mean_absolute_difference_in_changes_between_members_as_percent_of_their_mean_size": 1.6}, "r²SCAN-D4 against ωB97M-V": {"on_each_member's_sign": {"agree": 4, "disagree": 0}, "on_each_pair's_order": {"agree": 5, "disagree": 0, "too_close_to_tell": 1}, "mean_difference": -22.9, "mean_absolute_difference_as_percent_of_the_mean_size": 16.4, "mean_absolute_difference_in_changes_between_members_as_percent_of_their_mean_size": 4.8}, "ωB97M(2) against ωB97M-V": {"on_each_member's_sign": {"agree": 4, "disagree": 0}, "on_each_pair's_order": {"agree": 5, "disagree": 0, "too_close_to_tell": 1}, "mean_difference": 2.78, "mean_absolute_difference_as_percent_of_the_mean_size": 2.0, "mean_absolute_difference_in_changes_between_members_as_percent_of_their_mean_size": 1.4}, "CCSD(T) against ωB97M-V": {"on_each_member's_sign": {"agree": 4, "disagree": 0}, "on_each_pair's_order": {"agree": 6, "disagree": 0}, "mean_difference": 3.5, "mean_absolute_difference_as_percent_of_the_mean_size": 2.5, "mean_absolute_difference_in_changes_between_members_as_percent_of_their_mean_size": 1.1}}}]}